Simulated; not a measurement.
{"formula": "Ta4CoRh", "space_group": "P4/mcc", "property": "Bader charges", "method": {"name": "r²SCAN, with Bader's analysis of the density", "program": "our DFT code", "known_error": "In our tests on over 100 crystals, our DFT code's and VASP's mean charges of an element differed by 0.01 e in the median, and by about 0.3 e at most, in perchlorates, where our DFT code's match a calculation with all the electrons."}, "notes": ["A Bader charge is not an oxidation state: in a salt it's usually smaller, and in an alloy it also counts how the atoms share the space.", "Our own script averages the atoms' charges, and gives any maximum of the density on a bond between two like atoms of a non-metal or metalloid to those atoms.", "Electrons between the atoms, as in an electride, count as an atom's unless the density has a maximum there.", "The values leave out spin–orbit coupling.", "The remaining notes are on the crystal's structure and ground state.", "r²SCAN puts the magnetic metals Cr, Fe and Co too low in energy beside many of their compounds, so one that has been made can seem unstable, most of all where that element is among its competing phases."], "structure": {"cell": {"a": 6.181, "c": 5.069}, "sites": [["Ta", "8m", 0.151, 0.3324, 0], ["Co", "2a", 0, 0, 0.25], ["Rh", "2c", 0.5, 0.5, 0.25]], "relaxed_in": "r²SCAN", "starting_structure": "a calculated one from the Alexandria database"}, "values": {"mean_charges_e": {"Ta": 0.72, "Co": -1.4, "Rh": -1.48}, "mean_basin_volumes_Å3": {"Ta": 16.1, "Co": 14.5, "Rh": 17.8}}, "ground_state": {"method": "r²SCAN", "program": "our DFT code", "energy_above_hull_meV_per_atom": 55, "magnetic_order": "none"}, "run_times": {"this_property": ["Our DFT code, r²SCAN single point with Bader charges (12 atoms, 448 k-points): 2.7 min on 4 vCPUs (Intel Xeon)."]}}